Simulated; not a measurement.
{"formula": "Ni2GaS3", "space_group": "Cc", "property": "electronic permittivity and Born charges", "method": {"name": "HSE06 perturbation theory, with the ions held, on the structure from r²SCAN, in its magnetic order", "program": "dft", "known_error": "In our tests of HSE06 on 15 magnetic insulators, beside four in which it gave no value or didn't finish, the electronic permittivity was typically 6% from the measured one, and no crystal's mean error was much over 10%, except in two compounds of Eu, whose values were 20 and 51% too high."}, "notes": ["HSE06, or a U, can also open a gap in a crystal that is really a metal, and an insulator's response then doesn't apply to it.", "The indices and the reflectance, at normal incidence, hold well below the gap and above the vibrations, and the polarisability is by Clausius and Mossotti's relation. A single permittivity is a mean over directions, and the single index and the reflectance follow from the mean electronic permittivity. The principal indices are listed lowest first, and the birefringence is their spread.", "Tensors have x along a and y in the plane of a and b, and a Born tensor is that of the atom at its site's listed position, with a row for each direction of the field. An element's sites are numbered in the structure's order.", "The structure's stability wasn't tested in HSE06.", "The remaining notes are on the crystal's structure and ground state.", "r²SCAN can give a metal moments that are too large, or that the real one lacks, and can choose the wrong order."], "caution": "Some of these results are doubtful; see the notes after them.", "values": {"electronic_permittivity": 9.89, "refractive_index": 3.14, "principal_refractive_indices": [2.705, 3.167, 3.511], "birefringence": 0.806, "reflectance_below_the_gap": 0.268, "electronic_polarisability_Å3_per_formula_unit": 19.0, "electronic_permittivity_tensor": [[10.0, 0, -0.28], [0, 12.3, 0], [-0.28, 0, 7.35]], "born_charges_e": [{"site": "Ni1", "mean": -0.03, "tensor": [[0.06, 0.31, -0.1], [-0.28, -0.47, 0.02], [0.02, -0.13, 0.31]]}, {"site": "Ni2", "mean": 1.59, "tensor": [[1.28, 0.26, -0.39], [0.61, 1.84, -0.47], [-0.13, -0.27, 1.65]]}, {"site": "Ga", "mean": 2.75, "tensor": [[2.8, 0.02, 0.01], [0, 2.75, -0.08], [-0.23, -0.02, 2.71]]}, {"site": "S1", "mean": -1.62, "tensor": [[-1.13, 0.31, 0.48], [0.75, -1.82, -0.16], [0.36, -0.18, -1.89]]}, {"site": "S2", "mean": -1.38, "tensor": [[-1.42, 0.55, 0.16], [0.55, -1.14, -0.43], [-0.01, -0.26, -1.6]]}, {"site": "S3", "mean": -1.31, "tensor": [[-1.59, 0.02, -0.15], [0.76, -1.16, -0.58], [-0.01, -0.25, -1.18]]}]}, "structure": {"cell": {"a": 6.444, "b": 11.017, "c": 6.396, "beta": 110.64}, "sites": [["Ni", "4a", 0.0186, 0.0814, 0.035], ["Ni", "4a", 0, 0.2407, 0.5], ["Ga", "4a", 0.024, 0.4131, 0.0195], ["S", "4a", 0.3941, 0.0878, 0.1319], ["S", "4a", 0.374, 0.2519, 0.6261], ["S", "4a", 0.4006, 0.4166, 0.1614]], "relaxed_in": "r²SCAN", "starting_structure": "a calculated one from the Open Quantum Materials Database"}, "ground_state": {"method": "r²SCAN", "program": "dft", "energy_above_hull_meV_per_atom": 48, "magnetic_order": "antiferromagnetic"}, "notes_on_the_results": {"notes": ["Those differ slightly, which adds to the error of any difference between the runs, and can by itself fail a check.", "The field's first k-mesh was too coarse, so HSE06's response is from a finer one.", "The crystal has no gap in r²SCAN, and a separate run found one of 1.33 eV in HSE06.", "Where the gap without exact exchange is narrow or closed, as it is here, HSE06's electronic permittivity can be far off.", "The remaining notes are on the crystal's structure and ground state.", "The ground state's bands, in r²SCAN, touch or overlap only slightly, and that functional can close a real gap."]}, "run_times": {"this_property": ["HSE06 single point (12 atoms, 32 k-points, spin-polarised): 77 s on 16 vCPUs (AMD EPYC).", "HSE06 DFPT permittivity and Born charges with their ground state (12 atoms, 32 k-points, spin-polarised): 89 min on 32 vCPUs (AMD EPYC).", "PBEsol+U single point, 4 runs (12 atoms, spin-polarised): from 11 s (3×3×3 k-mesh, light settings) to 23 s (40 k-points) on 4 vCPUs (AMD EPYC), summing to 68 s.", "PBEsol+U single point (12 atoms, 192 k-points, spin-polarised): 31 s on 16 vCPUs (AMD EPYC).", "PBEsol+U search for the lowest filling of the orbitals, 2 runs (12 atoms, 18 k-points, spin-polarised, light settings): 19 to 57 s each on 4 vCPUs (AMD EPYC).", "PBEsol+U single point with band energies, 4 runs (12 atoms, 192 k-points, spin-polarised): from 33 s (bands at 45 k-points) to 43 s (bands at 54 k-points) on 16 vCPUs (AMD EPYC), summing to 2.5 min.", "HSE06 DFPT permittivity and Born charges with their ground state (12 atoms, 180 k-points, further k-points of its own for the field's response, spin-polarised): 39 min on 32 vCPUs (AMD EPYC).", "Together these used 70 vCPU-hours."]}}